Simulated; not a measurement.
{"formula": "MgMnSiO5", "space_group": "P-1", "property": "altermagnetism and spin splitting", "method": {"name": "r²SCAN+U (U = 1.7 eV on Mn)", "program": "dft", "known_error": "Its classing of a given order agreed with a second analysis for all 137 antiferromagnets in our tests, so it is as sure as the calculated order and structure."}, "notes": ["These values belong to the calculated collinear order, which may well not be the real one, and another order would have others.", "In the calculated order, spins are opposed in all of the Mn1–Mn2 pairs at 3.38 Å. An element's sites are numbered as they come in the structure. The real crystal's pattern can be another.", "The remaining notes are on the crystal's structure and ground state.", "In our tests on oxides, the gap in r²SCAN with a U missed measured ones by 0.5 eV on average, and was about as often too wide as too narrow.", "r²SCAN+U can choose the wrong magnetic order, or give one to a crystal that really has none."], "caution": "The crystal's structure or ground state is in some doubt; see the notes after the results.", "values": {"is_altermagnet": false, "largest_spin_moment_within_a_sphere_μB": 2.51}, "structure": {"cell": {"a": 5.048, "b": 5.313, "c": 6.762, "alpha": 105.61, "beta": 101.2, "gamma": 108.28}, "sites": [["Mg", "2i", 0.3508, 0.7117, 0.2701], ["Mn", "1a", 0, 0, 0], ["Mn", "1b", 0, 0, 0.5], ["Si", "2i", 0.3087, 0.6789, 0.7571], ["O", "2i", 0.0251, 0.6493, 0.8448], ["O", "2i", 0.1037, 0.9349, 0.2507], ["O", "2i", 0.2979, 0.3716, 0.6154], ["O", "2i", 0.3019, 0.8677, 0.5983], ["O", "2i", 0.4007, 0.2081, 0.0374]], "relaxed_in": "r²SCAN+U (U = 1.7 eV on Mn)", "starting_structure": "a calculated one from the Materials Project"}, "ground_state": {"method": "r²SCAN+U", "program": "dft", "energy_above_hull_meV_per_atom": 62, "magnetic_order": "antiferromagnetic"}, "notes_on_the_results": {"notes": ["It isn't an altermagnet, since a translation takes one spin's atoms to the other's, which makes the two spins' bands the same at every k-point. None of the orders that were searched is one.", "The remaining notes are on the crystal's structure and ground state.", "The crystal's relaxation moved far from the starting structure."]}}